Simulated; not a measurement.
{"step": "SiBrCH3* → SiCH3* + Br*", "face": "Mo(110)", "about": "Part of a network of reactions for the thermal atomic layer deposition of Mo on itself. The slab was cut from the crystal at rev-vdW-DF2's lattice (a = 3.149 Å), and is 6.7 Å thick, with its lowest 50% of atoms held. In rev-vdW-DF2's tests of this slab with Cl, CO and an adatom, a finer k-mesh than the energies' moved an energy of adsorption by up to 0.03 eV (1.5%), a wider cell (where the site was the same) by 0.02 eV (0.8%), and more held layers by 0.02 eV (0.9%), where the percentages are of those energies' mean size. ", "method": "Plane-wave PAW DFT in our DFT code. rev-vdW-DF2 made the structures and vibrations, from starts that learned potentials proposed, and r²SCAN+rVV10, optB88-vdW and RPBE are single points on those structures. optB88-vdW is close kin to rev-vdW-DF2, so their agreement shows little, and RPBE has no dispersion, so it binds large fragments too weakly. A star marks what is adsorbed. Each fragment is alone in its cell on a clean face, where a film that grows is crowded and rough. Energies are electronic, with no zero-point energy unless they say so. The slab is Mo64, with its lowest 32 atoms held, in a cell of 1.12 nm² by 25 Å, with a dipole correction. Its k-mesh is 2×2 shifted for structures and 3×3 for energies, which are extrapolated from a Gaussian smearing of 0.2 eV. Each energy had a search for lower electronic states. rev-vdW-DF2's also tested for a magnet, and the other methods have spin only where it found one. Wavenumbers are with the slab held still, so by the reduced mass the stretch of a bond to one of its atoms is too low, by up to about half where that atom is much the lighter. Reactants and products are each at their lowest found, and apart, from runs that aren't among those timed here. Atoms count as bonded within 1.22 times the sum of their covalent radii plus 0.1 Å, and hollows of different stacking aren't told apart.", "search": "The learned potential PET-MAD began 18 scans and 40 guesses with the bonds half made, and refined the lowest. Another learned potential climbed from 32 copies of the lowest tops. DFT tried 3 of the lowest paths, and a lower one may exist. Moves between sites and conformers are taken to be faster than the step. One calculator jumped between all these structures, which is the likely cause of any warning on its trajectory's energy.", "known_errors": ["Against 15 barriers of small molecules on Ru, Rh, Ir and NiAl, derived from measurements (three are those of functionals that match molecular beams, one of them RPBE), the mean absolute error was 0.41 eV (46% of the mean size) in rev-vdW-DF2, 0.50 (55%) in r²SCAN+rVV10, 0.35 (39%) in optB88-vdW and 0.16 (18%) in RPBE. On average rev-vdW-DF2 put the 7 from the gas 0.56 eV (77%) too low, the 5 splittings on the surface 0.29 eV (31%) too low and the 3 recombinations 0.28 eV (22%) too high. In rev-vdW-DF2, 29 differences between them of over 0.2 eV (0.87 on average) were 58% off, and 86% had the right sign. So rev-vdW-DF2 missed our pass mark (0.2 eV and 25%, with differences under 50% off and 85% right in sign). RPBE met it. Trends between faces are barely tested. No measured case had a halogen, a precursor or a large ligand, or was on Mo or a silicide.", "A random 162 steps were searched again on PET-MAD alone, about three times as hard and from another seed. In rev-vdW-DF2 its top was over 0.1 eV lower (about 14% of a typical barrier) in 24, and that much higher in 11. Only 10 of the lower ones were converged saddles that lead to the products, and those were at most 0.5 eV lower.", "As a test of the program alone, VASP made r²SCAN+rVV10 single points on the same structures for 1099 steps of smaller fragments without spin. Its barriers differed from our DFT code's by a mean 0.004 eV (0.6% of their mean size), and by at most 0.03."], "outcome": "The top is a saddle that was converged on DFT's forces, with a negative curvature along its mode. DFT relaxations from its two sides gave the structures before and after it. Those could stop at 0.05 eV/Å, so either may be a shelf and no true minimum. The saddle's mode hardly changes the reacting Si–Br distance, so it's mainly another motion, such as a turn, a slide or an approach to the slab.", "top_above_the_reactants_eV": {"rev-vdW-DF2": 0.05, "r²SCAN+rVV10": 0.05, "optB88-vdW": 0.05, "RPBE": 0.03, "range": "0.02 eV, of values near zero (0.00 eV without RPBE)"}, "reaction_energy_eV": {"rev-vdW-DF2": -1.82, "r²SCAN+rVV10": -1.95, "optB88-vdW": -1.79, "RPBE": -1.74, "range": "0.21 eV, 12% of their mean size (0.16 eV without RPBE)", "signs": "agree"}, "rates": {"about": "By transition-state theory, at kT/h over the highest in free energy of the top and the two sides, with no tunnelling, diffusion or count of equivalent paths. Where two fragments meet, a constant is per site, and is to be multiplied by both coverages. The adsorbate's atoms vibrate harmonically on a rigid slab, with imaginary modes and those under 50 cm⁻¹ raised to that, which understates the entropy of what is loosely bound.", "°C": [200, 300, 400], "forward": {"rev-vdW-DF2_zero_point_change_to_the_top_eV": 0.0, "rev-vdW-DF2_prefactor_over_the_top_at_300_°C_per_s": "2.2e+12", "log10_rate_constant_per_s": {"rev-vdW-DF2": [11.9, 12.0, 12.0], "r²SCAN+rVV10": [11.8, 11.9, 11.9], "optB88-vdW": [11.8, 11.9, 12.0], "RPBE": [12.1, 12.1, 12.2], "range": [0.3, 0.2, 0.3], "range_without_RPBE": [0.1, 0.1, 0.1]}}, "backward": {"rev-vdW-DF2_zero_point_change_to_the_top_eV": -0.01, "rev-vdW-DF2_prefactor_over_the_top_at_300_°C_per_s": "6.9e+11", "log10_rate_constant_per_s": {"rev-vdW-DF2": [-7.8, -4.4, -2.0], "r²SCAN+rVV10": [-9.4, -5.7, -3.1], "optB88-vdW": [-7.6, -4.2, -1.9], "RPBE": [-6.8, -3.6, -1.3], "range": [2.6, 2.1, 1.8], "range_without_RPBE": [1.8, 1.5, 1.2]}}}, "in_rev-vdW-DF2": {"apart": {"SiBrCH3*": "C to 1 Mo; H to 1 Mo; Si to 3 Mo", "Br*": "Br to 3 Mo", "SiCH3*": "Si to 4 Mo"}, "along_the_path": {"before": {"eV_against_the_top_on_the_structures_mesh": -0.04, "parting_Si5–Br6_Å": 2.3, "bonded": "C to 1 Mo; H to 1 Mo; Si to 3 Mo"}, "top": {"eV_against_the_top_on_the_structures_mesh": 0.0, "parting_Si5–Br6_Å": 2.29, "bonded": "Si to 4 Mo"}, "after": {"eV_against_the_top_on_the_structures_mesh": -1.91, "parting_Si5–Br6_Å": 3.96, "bonded": "Si to 4 Mo; Br to 3 Mo"}}, "at_the_top": {"bonds_to_the_slab_Å": {"Si5–Mo(s)": [2.46, 2.63, 2.92, 2.94]}, "own_bonds_Å": {"C1–H2": 1.1, "C1–H3": 1.13, "C1–H4": 1.1, "C1–Si5": 1.92, "Si5–Br6": 2.29}, "bader_charge_e": -0.41, "bader_charges_e": {"C1": -0.73, "H2": 0.05, "H3": -0.02, "H4": 0.05, "Si5": 0.89, "Br6": -0.64}, "work_function_eV": {"clean": 4.84, "with_it": 4.93}, "d_band_centre_of_the_bonded_atoms_when_clean_eV": -0.21, "largest_move_of_a_slab_atom_Å": 0.08, "wavenumbers_cm-1": "15i 39 87 89 108 211 245 298 397 620 724 763 1258 1300 1394 2633 2955 3025", "structure_Å": "C1 0.00 0.00 2.75; H2 -0.79 0.45 3.37; H3 -0.53 -0.74 2.08; H4 0.68 -0.60 3.37; Si5 1.03 1.42 1.97; Br6 1.77 2.43 3.89; Mo(s) -0.01 -0.03 0.04; Mo(s) -0.86 2.61 0.06; Mo(s) 2.76 0.05 0.06; Mo(s) 1.86 2.62 0.00"}}, "run_times": ["a search for a fragment's poses with the learned potential PET-MAD (70 atoms): 362 s on 16 vCPUs (AMD EPYC).", "a search for a step's saddles with the learned potential PET-MAD (70 atoms): 765 s on 16 vCPUs (AMD EPYC).", "rev-vdW-DF2 search for a saddle and its ends in our DFT code, with the learned potential PET-MAD choosing the steps, 2 runs (70 atoms): 900 to 2,799 s each on 16 vCPUs (AMD EPYC, Intel Xeon).", "rev-vdW-DF2 relaxation of a slab in our DFT code (64 atoms): 29 s on 16 vCPUs (AMD EPYC).", "rev-vdW-DF2 single point on a slab in our DFT code, with a search for lower electronic states, 3 runs (64 to 70 atoms): 20 to 312 s each on 16 vCPUs (AMD EPYC).", "r²SCAN+rVV10 single point on a slab in our DFT code, with a search for lower electronic states, 2 runs (64 to 70 atoms): 166 to 256 s each on 16 vCPUs (AMD EPYC, Intel Xeon).", "optB88-vdW single point on a slab in our DFT code, with a search for lower electronic states, 2 runs (64 to 70 atoms): 41 to 56 s each on 16 vCPUs (AMD EPYC).", "RPBE single point on a slab in our DFT code, with a search for lower electronic states, 2 runs (64 to 70 atoms): 45 to 49 s each on 16 vCPUs (AMD EPYC).", "searches for saddles and their ends with a learned potential, and not DFT (70 atoms): 33 s on one shared H100.", "rev-vdW-DF2 relaxation of a held top in our DFT code, with the learned potential PET-MAD choosing the steps (70 atoms): 66 s on 16 vCPUs (AMD EPYC).", "rev-vdW-DF2 force constants of an adsorbate by finite differences in our DFT code (70 atoms): 955 s on 16 vCPUs (Intel Xeon)."]}